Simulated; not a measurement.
{"formula": "Ba2MgAs2", "space_group": "Ibam", "property": "large polarons", "method": {"name": "r²SCAN+rVV10, by Fröhlich's model and Feynman's solution of it, from the band masses, the Born charges and the vibrations at Γ, with the response to a field in r²SCAN", "program": "dft", "known_error": "In our tests on six simple semiconductors and halides, the electrons' coupling lay within 20% of the value that follows from measurements in five (listed by Devreese, arXiv:cond-mat/0004497) and was half of it in CuCl (whose measured phonon we took from memory), and holes, edges of d or f bands and compounds of Pb, Bi or Po weren't tested."}, "notes": ["Spin–orbit coupling is left out. Where an edge is made of the levels of As, other than s levels, it can change that carrier's mass severalfold, and the other values change with the mass.", "Masses are in electron masses, at the polar phonons' energy from each band edge, and α is the Fröhlich coupling. The model leaves out short-range forces, which can trap a carrier whatever its α.", "Here k is in the reciprocal vectors of the cell that is given."], "caution": "Some of these results are doubtful; see the notes after them.", "structure": {"cell": {"a": 7.138, "b": 13.41, "c": 6.622}, "sites": [["Ba", "8j", 0.1762, 0.3569, 0], ["Mg", "4a", 0, 0, 0.25], ["As", "8j", 0.2111, 0.1094, 0]], "relaxed_in": "r²SCAN+rVV10", "starting_structure": "a guess, made by putting other elements into another crystal's structure, and relaxing or resizing it with learned potentials"}, "values": {"electron_frohlich_coupling": 1.18, "electron_polaron_binding_meV": 25, "electron_polaron_mass_m_e": 0.46, "hole_frohlich_coupling": 1.21, "hole_polaron_binding_meV": 25, "hole_polaron_mass_m_e": 0.5, "mean_longitudinal_polar_phonon_meV": 20}, "ground_state": {"method": "r²SCAN+rVV10", "program": "dft", "energy_above_hull_meV_per_atom": 0, "magnetic_order": "none"}, "notes_on_the_results": {"notes": ["ε∞ is 8.05 and ε₀ is 19.2, and 1/ε∞ − 1/ε₀, as a mean over directions, is 0.0717. The longitudinal polar modes that screen most lie between 14 and 35 meV.", "Electrons, at the zone-boundary point k = (0, 1, 0): the conductivity mass is 0.36, and α uses ⟨√m⟩² = 0.40. Summed over the polar modes, α is 1.18, and with a mean phonon of 20 meV the length √(ħ/2mω) is 21.6 Å. The polaron is bound by 24.6 meV, and its mass is 0.46. With the band's anisotropy, the coupling is taken to add to the polaron's mass as α = 1.36 would in a round band. By direction and band, the masses run from about 0.19 to 0.75 or more, so one mass stands for them only roughly.", "Holes, at the zone-boundary point k = (0, 1, 0): the conductivity mass is 0.39, and α uses ⟨√m⟩² = 0.42. Summed over the polar modes, α is 1.21, and with a mean phonon of 20 meV the length √(ħ/2mω) is 21.1 Å. The polaron is bound by 25.2 meV, and its mass is 0.50. By direction and band, the masses run from about 0.27 to 0.86 or more, so one mass stands for them only roughly. Another valley at a point near k = (0.48, 0, 0), 0.14 eV further from the gap, is left out.", "With so narrow a calculated gap, ε∞ and a light band's mass can be far off, and the polarons' values with them.", "The remaining notes are on the crystal's structure and ground state.", "At its size, the gap in r²SCAN+rVV10 is typically 20 to 40% too narrow, by our tests, and can be under half the real one."]}, "run_times": {"this_property": ["r²SCAN+rVV10 finite-difference Γ-point phonons with their ground state (10 atoms, 75 k-points): 2.0 min on 16 vCPUs (Intel Xeon).", "r²SCAN DFPT permittivity and Born charges with their ground state (10 atoms, 75 k-points, 7×7×7 k-mesh for the density and further k-points of its own for the field's response): 66 s on 16 vCPUs (AMD EPYC).", "r²SCAN+rVV10 single point with band energies (10 atoms, 75 k-points, bands at 56 k-points): 13 s on 16 vCPUs (Intel Xeon).", "r²SCAN+rVV10 single point with band energies, 3 runs (10 atoms, 75 k-points): from 7 s (bands at 7 k-points) to 18 s (bands at 10 k-points) on 4 vCPUs, summing to 33 s.", "Together these used 56 vCPU-minutes."]}}